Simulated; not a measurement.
{"formula": "Y6Ge3AsS2", "space_group": "C2/m", "property": "electric field gradients and quadrupole couplings", "method": {"name": "r²SCAN", "program": "dft", "known_error": "In our tests on 74 crystals, 83 quadrupole couplings of various elements lay typically 10% from the measured ones, and within 25% four times in five, though small ones can be far off."}, "notes": ["The gradients are for atoms at rest. Vzz is the tensor's principal value of largest size. A coupling is the size of eQVzz/h, for the isotope's tabulated quadrupole moment Q (Stone, IAEA, INDC(NDS)-0833, 2021). A site's number counts its element's sites in the structure's order."], "caution": "Some of these results are doubtful; see the notes after them.", "structure": {"cell": {"a": 17.888, "b": 4.067, "c": 8.205, "beta": 104.94}, "sites": [["Y", "4i", 0.1669, 0, 0.5822], ["Y", "4i", 0.1671, 0, 0.0841], ["Y", "4i", 0.4988, 0, 0.2502], ["Ge", "2a", 0, 0, 0], ["Ge", "4i", 0.3328, 0, 0.6687], ["As", "2c", 0, 0, 0.5], ["S", "4i", 0.3319, 0, 0.1643]], "relaxed_in": "r²SCAN", "starting_structure": "a calculated one from the Alexandria database"}, "values": {"sites": {"Y1": {"Vzz_1e21_V_per_m2": -3.67, "asymmetry": 0.12}, "Y2": {"Vzz_1e21_V_per_m2": 0.46, "asymmetry": 0.39}, "Y3": {"Vzz_1e21_V_per_m2": 3.34, "asymmetry": 0.07}, "Ge1": {"Vzz_1e21_V_per_m2": -5.12, "asymmetry": 0.21, "isotope": "73Ge", "quadrupole_coupling_size_MHz": 24.2, "highest_NQR_line_MHz": 4.03}, "Ge2": {"Vzz_1e21_V_per_m2": -4.26, "asymmetry": 0.7, "isotope": "73Ge", "quadrupole_coupling_size_MHz": 20.2, "highest_NQR_line_MHz": 3.22}, "As": {"Vzz_1e21_V_per_m2": -1.94, "asymmetry": 0.85, "Vzz_axis": "at 48° to its shortest bond (to Y)", "isotope": "75As", "quadrupole_coupling_size_MHz": 14.6, "highest_NQR_line_MHz": 8.14}, "S": {"Vzz_1e21_V_per_m2": -1.21, "asymmetry": 0.7, "isotope": "33S", "quadrupole_coupling_size_MHz": 2.03, "highest_NQR_line_MHz": 1.09}}}, "ground_state": {"method": "r²SCAN", "program": "dft", "energy_above_hull_meV_per_atom": 55, "magnetic_order": "none"}, "notes_on_the_results": {"notes": ["At As, a coarser mesh of k-points changes the gradient by 5%.", "By Löwdin's projections, As's p orbital along the axis of Vzz holds 1.35 electrons, and the two across it 1.34 each on average. These counts move charge from anions to cations, so they compare only between sites with like neighbours, and to about 0.03 electron. In our tests an imbalance of under 0.2 electron followed the gradient poorly.", "At Y1, Y2, Y3, Ge1, Ge2 and S, a coarser mesh of k-points may change the gradient by up to a quarter, or by 0.04 × 10²¹ V/m² where it is small.", "Where the asymmetry is near 1, Vzz's sign and axis say little."]}, "run_times": {"this_property": ["r²SCAN single point with electric field gradients, 2 runs (12 atoms): 12 s (288 k-points) and 21 s (756 k-points) on 16 vCPUs (AMD EPYC).", "r²SCAN single point (12 atoms, 288 k-points): 22 s on 16 vCPUs (AMD EPYC).", "Together these used 15 vCPU-minutes."]}}